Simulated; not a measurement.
{"formula": "W", "space_group": "Im-3m", "property": "sound speeds, the Debye temperature, and rough estimates of the thermal conductivity", "method": {"name": "Christoffel's equation for sound, starting from the crystal as relaxed in LAK", "program": "VASP 6.6.1", "run_in": "LAK", "by_quantity": ["Debye temperature, longitudinal speed of sound, transverse speed of sound: LAK, from the elastic constants"], "in_general": "The elastic constants, from strained cells in the ground state's own method, give the speeds and the Debye temperature. Cahill's model gives the conductivity of a glass, and Slack's formula a rough one for the crystal, with no scattering calculated and the anharmonicity guessed from Poisson's ratio. In our test on 51 measured crystals, with r²SCAN's elastic constants, Slack's was typically off by a factor of 2.6, either way. The ground state's own program gives the stresses. Our own scripts fit the elastic constants to them, and apply the published formulas."}, "values": {"longitudinal_sound_speed_of_a_polycrystal_in_km/s": 5.29, "shear_sound_speed_of_a_polycrystal_in_km/s": 2.94, "Debye_mean_of_the_sound_speeds_in_km/s": 3.27, "highest_sound_speed_in_any_direction_in_km/s": 5.36, "lowest_sound_speed_in_any_direction_in_km/s": 2.87, "acoustic_impedance_of_a_polycrystal_in_MRayl": 98.6, "Debye_temperature_from_the_elastic_constants_in_K": 383, "least_lattice_thermal_conductivity_at_300_K_by_Cahill's_model_in_W/(m_K)": 0.87, "lattice_thermal_conductivity_at_300_K_by_Slack's_formula_in_W/(m_K)": null}, "structure": {"cell": {"a": 3.2}, "sites": [["W", "2a", 0, 0, 0]], "relaxed_in": "LAK", "starting_structure": "a measured one from the Crystallography Open Database"}, "notes_on_the_results": {"notes": ["Sound, from the elastic constants by VASP's LAK: in a polycrystal 5.29 km/s lengthwise and 2.94 in shear, from a bulk modulus of 307 GPa, a shear modulus of 161 GPa and a density of 18.64 g/cm³. Its acoustic impedance is 98.6 MRayl.", "The three waves' speeds in km/s are 5.36, 2.87 and 2.87 along a. Over all directions they range from 2.87 to 5.36.", "Debye temperature: 383 K, from a mean speed of 3.27 km/s, which is over the single crystal's directions and weights the slowest waves most.", "Cahill's model gives 0.87 W/(m K) at 300 K for the conductivity that its lattice would have as a glass, which is roughly the least that it could have.", "In LAK it is a metal, whose electrons carry and scatter heat, so Slack's estimate is left out."]}, "run_times": {"this_calculation": ["The learned potential PET-OMat, finite-difference Hessian to precondition DFT's relaxation, 2 runs (1 atom): 1 s each on 4 vCPUs (AMD EPYC).", "VASP, LAK relaxation in a fixed cell for the elastic constants, 2 runs (1 atom, 29×29×29 k-mesh, 1 step): 95 s to 1.7 min each on 16 vCPUs (AMD EPYC).", "Together these used 53 vCPU-minutes."]}}